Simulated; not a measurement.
{"formula": "HfZr3As2P2", "space_group": "P3m1", "property": "electric field gradients and quadrupole couplings", "method": {"name": "r²SCAN", "program": "dft", "known_error": "In our tests on 74 crystals, 83 quadrupole couplings of various elements lay typically 10% from the measured ones, and within 25% four times in five, though small ones can be far off."}, "notes": ["The gradients are for atoms at rest. Vzz is the tensor's principal value of largest size. A coupling is the size of eQVzz/h, for the isotope's tabulated quadrupole moment Q (Stone, IAEA, INDC(NDS)-0833, 2021). A site's number counts its element's sites in the structure's order.", "Spin–orbit coupling is left out, which can move the gradients at and beside Hf. In our tests it moved some heavy elements' by next to nothing, and Bi's in Bi₂Se₃ by over half."], "values": {"sites": {"Hf": {"Vzz_1e21_V_per_m2": -7.63, "asymmetry": 0.0, "isotope": "177Hf", "quadrupole_coupling_size_MHz": 622, "highest_NQR_line_MHz": 133}, "Zr1": {"Vzz_1e21_V_per_m2": -2.78, "asymmetry": 0.0, "isotope": "91Zr", "quadrupole_coupling_size_MHz": 11.8, "highest_NQR_line_MHz": 3.55}, "Zr2": {"Vzz_1e21_V_per_m2": -2.79, "asymmetry": 0.0, "isotope": "91Zr", "quadrupole_coupling_size_MHz": 11.9, "highest_NQR_line_MHz": 3.56}, "Zr3": {"Vzz_1e21_V_per_m2": -2.94, "asymmetry": 0.0, "isotope": "91Zr", "quadrupole_coupling_size_MHz": 12.5, "highest_NQR_line_MHz": 3.75}, "As1": {"Vzz_1e21_V_per_m2": -0.79, "asymmetry": 0.0, "Vzz_axis": "along c", "isotope": "75As", "quadrupole_coupling_size_MHz": 5.93, "highest_NQR_line_MHz": 2.96}, "As2": {"Vzz_1e21_V_per_m2": -0.72, "asymmetry": 0.0, "Vzz_axis": "along c", "isotope": "75As", "quadrupole_coupling_size_MHz": 5.4, "highest_NQR_line_MHz": 2.7}, "P1": {"Vzz_1e21_V_per_m2": 0.81, "asymmetry": 0.0}, "P2": {"Vzz_1e21_V_per_m2": 0.68, "asymmetry": 0.0}}}, "structure": {"cell": {"a": 3.747, "c": 12.681}, "sites": [["Hf", "1a", 0, 0, 0], ["Zr", "1a", 0, 0, 0.2749], ["Zr", "1b", "1/3", "2/3", 0.4994], ["Zr", "1b", "1/3", "2/3", 0.777], ["As", "1a", 0, 0, 0.6385], ["As", "1b", "1/3", "2/3", 0.1352], ["P", "1c", "2/3", "1/3", 0.3871], ["P", "1c", "2/3", "1/3", 0.8908]], "relaxed_in": "r²SCAN", "starting_structure": "a calculated one from the Open Quantum Materials Database"}, "ground_state": {"method": "r²SCAN", "program": "dft", "energy_above_hull_meV_per_atom": 0, "magnetic_order": "none"}, "notes_on_the_results": {"notes": ["By Löwdin's projections, As1's p orbital along the axis of Vzz holds 1.32 electrons, and the two across it 1.29 each on average; As2's p orbital along the axis of Vzz holds 1.31 electrons, and the two across it 1.28 each on average. These counts move charge from anions to cations, so they compare only between sites with like neighbours, and to about 0.03 electron. In our tests an imbalance of under 0.2 electron followed the gradient poorly.", "At Hf, Zr1, Zr2, Zr3, P1 and P2, a coarser mesh of k-points may change the gradient by up to a quarter, or by 0.04 × 10²¹ V/m² where it is small."]}, "run_times": {"this_property": ["r²SCAN single point with electric field gradients, 2 runs (8 atoms): 11 s (1,445 k-points) and 25 s (3,388 k-points) on 16 vCPUs (AMD EPYC).", "r²SCAN single point (8 atoms, 676 k-points): 35 s on 4 vCPUs (AMD EPYC).", "Together these used 12 vCPU-minutes."]}}